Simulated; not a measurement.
{"formula": "CaFeSi2O6", "space_group": "C2/c", "property": "quasiparticle band gap", "method": {"name": "G₀W₀ from r²SCAN, without phonons or spin–orbit coupling, but for the values that name the coupling", "program": "VASP 6.6.1", "known_error": "In our tests on 16 magnetic insulators of 3d metals, G₀W₀ from r²SCAN missed the measured gap, mostly an optical one, by 0.35 eV on average and by 1.1 at worst, and was usually too narrow."}, "notes": ["The d orbitals of Fe are filled as in the ground state, but neither r²SCAN nor G₀W₀ has a U.", "Whether the gap is direct is judged in the zone of the magnetic cell, which is twice as large as the crystal's primitive cell and folds its bands.", "Excitations within a partly filled d shell can absorb light far below this gap.", "VASP gives the quasiparticle levels, in the ground state's magnetic order, and our own scripts extrapolate them in k-points and basis and interpolate them between k-points.", "The remaining notes are on the crystal's structure and ground state.", "r²SCAN+U can choose the wrong magnetic order, or give one to a crystal that really has none."], "caution": "Some of these results are doubtful; see the notes after them.", "values": {"band_gap_eV": 3.12, "gap_type": "direct, or nearly so", "least_direct_gap_eV": 3.12, "numerical_error_eV": 0.18, "band_gap_with_spin_orbit_eV": 3.11, "band_gap_in_r²SCAN_eV": 0.97, "quasiparticle_weight_at_valence_top": 0.63, "quasiparticle_weight_at_conduction_bottom": 0.65}, "structure": {"cell": {"a": 9.848, "b": 9.034, "c": 5.256, "beta": 104.67}, "sites": [["Ca", "4e", 0, 0.1999, 0.25], ["Fe", "4e", 0, 0.5912, 0.25], ["Si", "8f", 0.2117, 0.0926, 0.7658], ["O", "8f", 0.1199, 0.4085, 0.1546], ["O", "8f", 0.1359, 0.2461, 0.6751], ["O", "8f", 0.1499, 0.0197, 0.006]], "relaxed_in": "r²SCAN+U (U = 2.5 eV on Fe)", "starting_structure": "a measured one from the Crystallography Open Database"}, "ground_state": {"method": "r²SCAN+U", "program": "our DFT code", "energy_above_hull_meV_per_atom": 0, "band_gap_eV": 3.14, "magnetic_order": "antiferromagnetic"}, "notes_on_the_results": {"notes": ["Other k-points, in another valley or along a flat band, lie so near an edge in energy that whether the gap is direct is too close to tell.", "By their charge within the atoms' spheres, the states at the top are 85% Fe d, and those at the bottom 81% Fe d. In these runs r²SCAN's own gap is 0.97 eV. The electrons' permittivity ε∞, in the RPA on r²SCAN's orbitals, is 3.2 on the finest mesh. The quasiparticles' weights Z are 0.63 at the top and 0.65 at the bottom.", "Convergence: meshes of 2 and 8 k-points, with the screening and the empty bands cut off at 100 eV, put the two edge states 3.24 eV apart. Extrapolating the mesh changes that by 0.00 eV, and extrapolating the basis by −0.12 eV. These steps are numerical, and only their sum is G₀W₀'s gap. The basis's effect was found on a coarse mesh, in the chemical cell with parallel spins, with cutoffs of up to 360 eV, and carried to these states by a fit on their orbitals. The gap's numerical error is about ±0.18 eV, mostly from the basis.", "With spin–orbit coupling and the spins along c, the gap is 3.11 eV. The shifts are those of like states in self-consistent r²SCAN+U, at the edges' k-points and others near them in energy. That run has a U of 4 eV, starts from the collinear filling of the d orbitals, and tries no other."]}, "run_times": {"this_property": ["VASP, G₀W₀@r²SCAN quasiparticle energies with ground states in r²SCAN+U and r²SCAN, 2 runs (2 k-points, 100 eV screening cutoff, spin-polarised): 5.0 min (20 atoms, 576 bands) and 24 min (40 atoms, 1,168 bands) on 16 vCPUs.", "VASP, G₀W₀@r²SCAN quasiparticle energies with ground states in r²SCAN+U and r²SCAN, 3 runs (spin-polarised): from 28 min (20 atoms, 2 k-points, 2,208 bands, 260 eV screening cutoff) to 2.1 h (40 atoms, 2×2×2 k-mesh, 1,152 bands, 100 eV screening cutoff) on 32 vCPUs, summing to 3.8 h.", "VASP, r²SCAN+U band energies with and without spin–orbit coupling, including ground states in r²SCAN+U and r²SCAN (40 atoms, 2 k-points, spin-polarised): 57 min on 16 vCPUs (AMD EPYC).", "Together these used 146 vCPU-hours."]}}